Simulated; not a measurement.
{"formula": "AuP", "space_group": "Imma", "property": "Mössbauer parameters", "of": {"nucleus": "197Au"}, "method": {"name": "r²SCAN", "program": "dft", "known_error": "Those of linear gold(I) were 11 to 38% too small, and those of square-planar gold(III) up to 1.9 mm/s off, most of all where the measured one is near zero."}, "notes": ["Spin–orbit coupling is left out, which can move the gradients at and beside Au. In our tests it moved some heavy elements' by next to nothing, and Bi's in Bi₂Se₃ by over half.", "The line was fitted to shifts from −1.47 to +2.45 mm/s, so one outside that range may be further off."], "structure": {"cell": {"a": 3.28, "b": 8.631, "c": 6.446}, "sites": [["Au", "4a", 0, 0, 0], ["P", "4e", 0, 0.25, 0.136]], "relaxed_in": "r²SCAN", "starting_structure": "a calculated one from the Alexandria database"}, "values": {"sites": {"Au": {"isomer_shift_mm_per_s": null, "quadrupole_splitting_mm_per_s": -6.33, "Vzz_1e21_V_per_m2": -59.6, "asymmetry": 0.09, "Vzz_axis": "towards a neighbouring P"}}}, "ground_state": {"method": "r²SCAN", "program": "dft", "energy_above_hull_meV_per_atom": 0, "magnetic_order": "none"}, "notes_on_the_results": {"notes": ["The parameters are for atoms at rest. Velocities are for the γ ray of 77.3 keV. The splitting has the sign of eQVzz, for the ground level's tabulated quadrupole moment Q of +547 mb (Stone, IAEA, INDC(NDS)-0833, 2021).", "At Au the isomer shift comes out as +3.92 mm/s.", "By Löwdin's projections in the DFT code, Au's d orbitals hold 9.68 electrons, and dxy + dx²−y² − (dxz + dyz)/2 − dz² is +0.23, with z along the axis of Vzz. These counts move charge from anions to cations, so they compare only between sites with like neighbours, and to about 0.03 electron. A positive imbalance makes Vzz more positive, but uneven p orbitals, which aren't counted, often outweigh it.", "The isomer shift is against a source in Pt, from the density at the nucleus by a straight line that is fitted to the measured shifts of 12 sites. It misses those by nearly a fifth of their range, so the shift isn't given as a value.", "The remaining notes are on the crystal's structure and ground state.", "At its size, the gap in r²SCAN is typically 20 to 40% too narrow, by our tests, and can be under half the real one."]}, "run_times": {"this_property": ["r²SCAN single point with electric field gradients (4 atoms, 432 k-points): 8 s on 4 vCPUs (Intel Xeon).", "r²SCAN single point (4 atoms, 432 k-points): 7 s on 4 vCPUs (AMD EPYC).", "Together these used 60 vCPU-seconds."]}}